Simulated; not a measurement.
{"material": "amorphous SiO₂/largely crystalline HfO₂ with an oxide layer of 50% Ga and 50% In", "family": "dipole layers between amorphous silica and largely crystalline hafnia", "design": {"dopant": "Ga", "codopant": "In", "share": 50}, "added_cations_1e14_per_cm2": {"Ga": 3.63, "In": 3.63}, "method": "Learned potentials made this structure. NEP89 quenched the two films, and PET-MAD relaxed them, and then, with every mass set to 25 u, melted the middle of the stack at 5000 K, held it at 3200 K for 4.5 ps, cooled it to 1400 K in 9 ps and then to 100 K, and relaxed it. r²SCAN at 500 eV (PAW, Γ point, dipole correction) then relaxed it for up to 12 steps, towards 0.12 eV/Å. Atoms tagged 0 stayed where the potentials put them, and those tagged 2 moved as one body. The undoped stacks' and crystalline oxides' values were calculated beforehand in the DFT code, with the same PAW files. A threshold shift is the vacuum step of a blank, which is the same stack with a layer of HfO₂, less this stack's.", "check_against_measurements": "This method missed its check: for six elements, differences between mean shifts were 0.32 V off, where 0.25 was allowed and predicting no change gives 0.44. That supports a large change's direction, and not its size. The other quantities are unchecked. No measured shift was compared for Ga. No measured shift was compared for In.", "limits": "There is no silicon channel, gate metal or fixed charge, and the layer was put at the interface by hand. The potentials have no explicit long-range electrostatics. PET-MAD's energies favour large dipoles more than r²SCAN's do, so it probably exaggerates differences between layers. The slab's free faces can set its gap. The melt's height is fixed by an assumed volume for each oxide, which the added thickness mostly repeats.", "note": "This is one small glass. Its step scatters from glass to glass by 0.6 to 1.2 V, depending on the layer, so only the mean of many is a prediction. A state's shares are as the DFT code divides it among the atoms, and another division would give other shares.", "zero_of_the_shifts": "The blank only adds HfO₂ to HfO₂, which should shift nothing, yet its vacuum step lies 0.26 ± 0.05 V from that of the stack with no layer, for an unknown cause. So the zero of these shifts is unsure by about that much, and those from the blank were mostly more negative than the measured ones. This layer's mean shift is negative from the blank and positive from the stack with no layer, so the calculation doesn't show which way it moves a threshold.", "threshold_shift_of_all_cells_V": {"mean": -0.091, "standard_error": 0.069, "cells": 128, "mean_from_the_stack_with_no_layer": 0.173}, "r2SCAN": {"vacuum_step_hafnia_less_silica_eV": -1.398, "slab_gap_eV": 3.242, "highest_filled_state_shares": {"O": 0.95, "Si": 0.01, "Hf": 0.01, "Ga": 0.02, "In": 0.01}, "lowest_empty_state_shares": {"O": 0.52, "Si": 0.02, "Hf": 0.06, "Ga": 0.03, "In": 0.37}, "threshold_shift_V": -0.424, "largest_force_left_eV_per_angstrom": 0.072, "dopants": {"Ga": {"effective_coordination_number": 3.98, "oxygen_bond_angstrom": 1.856, "share_of_its_oxygens_on_Si": 0.19, "share_of_its_oxygens_on_Hf": 0.75}, "In": {"effective_coordination_number": 4.27, "oxygen_bond_angstrom": 2.103, "share_of_its_oxygens_on_Si": 0.4, "share_of_its_oxygens_on_Hf": 0.53}}, "Si_O_Si_bridges": 44, "oxygens_on_one_Si": 8, "O_O_bonds": 0}, "structure_from_the_learned_potentials": {"cell_angstrom": [10.5, 10.5, 29.0], "elements": "O O Si O O O O O O Si Si Si Si O O Si O Si O O O Si Si O O Si O O Si O O O O Si O Si Si O O Si O O O O O O O O Si O O O Si O O O O Si Si Si Si O Si Si O O O O O Si O O Hf O O Hf O Hf Hf O O O Hf Hf O O Hf O Hf O Hf O O O Hf O Hf O O O O O Hf O O O O O O O O O O O O O O O O Hf O O Hf Hf O O O Hf O O Hf Hf O O O Hf O O Hf Hf O Hf Hf Hf O Ga O O Ga O O In Ga O O O O Ga In O In O O In", "tags": "11001001010010001110111011101010100111100110100101100101011000010011101021212121212121112222221211111221222211121111211111121122221122221221212211111111111111111111", "positions_angstrom": [[3.106, 2.821, 12.473], [4.331, 8.489, 9.987], [0.344, 5.976, 6.285], [9.718, 9.804, 5.473], [3.361, 3.84, 10.063], [4.152, 6.838, 7.972], [7.251, 0.693, 5.358], [9.208, 4.897, 11.457], [0.529, 8.757, 7.592], [8.634, 0.282, 10.339], [0.458, 9.596, 8.964], [3.5, 6.407, 6.544], [6.051, 6.12, 11.565], [6.832, 5.11, 6.835], [0.654, 3.058, 8.016], [5.507, 4.121, 6.703], [7.112, 0.03, 9.783], [0.939, 7.93, 11.194], [8.138, 5.71, 9.224], [6.113, 8.684, 7.977], [1.334, 2.257, 10.498], [4.952, 3.926, 9.823], [8.77, 6.209, 10.638], [4.323, 5.068, 6.088], [1.343, 7.934, 18.0], [2.085, 9.496, 13.331], [6.271, 4.942, 12.67], [5.189, 3.599, 8.211], [0.302, 2.042, 9.297], [5.562, 2.706, 5.831], [7.467, 6.898, 11.345], [8.28, 10.356, 7.561], [9.289, 1.754, 9.907], [6.818, 10.139, 8.244], [4.544, 0.043, 5.441], [2.31, 3.345, 11.21], [6.18, 3.309, 12.547], [4.935, 7.149, 12.127], [9.529, 9.556, 9.743], [5.759, 1.071, 5.994], [3.595, 9.379, 7.592], [2.362, 7.152, 11.435], [5.669, 2.988, 11.017], [9.48, 6.137, 7.214], [5.353, 2.938, 13.971], [8.721, 3.647, 7.565], [3.735, 7.748, 5.582], [1.463, 8.949, 10.027], [0.486, 8.895, 5.958], [1.328, 4.563, 11.61], [10.125, 7.141, 10.673], [1.92, 6.02, 6.762], [4.563, 8.34, 8.396], [10.127, 3.397, 13.282], [1.916, 9.595, 5.513], [5.504, 5.424, 10.195], [0.292, 7.362, 5.388], [3.762, 8.022, 11.427], [8.862, 2.59, 13.885], [8.717, 0.44, 6.089], [3.476, 9.358, 5.963], [0.119, 4.393, 5.806], [10.071, 3.192, 6.8], [10.481, 4.763, 12.474], [9.642, 1.796, 6.088], [0.574, 0.648, 8.588], [3.42, 9.31, 12.382], [1.814, 0.491, 13.727], [7.625, 2.63, 12.814], [8.234, 5.179, 7.702], [8.563, 0.087, 11.908], [5.866, 0.78, 7.591], [6.643, 5.837, 22.116], [6.844, 5.545, 19.907], [4.894, 6.951, 21.825], [7.827, 7.749, 15.711], [6.642, 4.464, 23.588], [5.025, 4.264, 19.383], [1.396, 3.174, 23.216], [9.869, 6.897, 16.202], [3.145, 4.464, 23.587], [4.19, 8.505, 17.7], [8.394, 8.424, 23.212], [1.542, 3.992, 19.579], [1.397, 9.679, 21.629], [4.913, 0.676, 18.13], [8.522, 4.113, 19.545], [8.496, 2.646, 18.049], [3.143, 5.837, 22.113], [3.144, 9.714, 23.588], [10.144, 0.591, 22.112], [10.144, 4.467, 23.589], [3.144, 2.023, 23.642], [6.644, 7.273, 23.641], [1.382, 9.407, 19.492], [1.396, 4.428, 21.632], [10.134, 6.784, 18.3], [10.079, 5.578, 20.016], [1.21, 2.776, 17.83], [8.859, 5.151, 17.844], [2.76, 6.064, 16.225], [8.392, 4.429, 21.633], [8.394, 3.173, 23.215], [9.969, 8.329, 19.61], [10.144, 2.025, 23.64], [3.143, 7.273, 23.638], [4.894, 1.702, 21.825], [10.144, 7.276, 23.64], [6.634, 3.02, 19.836], [2.359, 8.472, 14.622], [1.34, 0.258, 17.901], [8.392, 9.678, 21.628], [6.06, 8.461, 15.46], [5.763, 3.281, 17.456], [8.026, 7.739, 17.857], [3.017, 0.322, 19.906], [8.394, 6.953, 21.824], [3.199, 5.471, 19.938], [5.031, 5.922, 18.109], [6.744, 1.616, 18.397], [0.417, 4.582, 15.549], [6.662, 0.328, 20.005], [3.023, 1.486, 17.608], [6.644, 0.588, 22.115], [0.153, 6.134, 13.3], [6.368, 8.384, 19.642], [10.143, 9.717, 23.581], [1.395, 8.424, 23.212], [4.894, 9.675, 21.631], [1.396, 1.705, 21.825], [8.218, 9.373, 19.513], [10.144, 1.506, 18.392], [4.895, 4.426, 21.63], [6.645, 2.023, 23.641], [6.645, 9.714, 23.587], [4.894, 8.421, 23.214], [10.247, 2.962, 19.864], [8.394, 1.704, 21.824], [3.144, 0.588, 22.116], [3.07, 6.835, 18.268], [1.394, 6.953, 21.823], [4.662, 9.592, 19.474], [10.143, 5.839, 22.116], [4.895, 3.172, 23.214], [8.306, 3.382, 15.241], [9.275, 10.107, 13.434], [3.388, 3.057, 19.085], [3.086, 8.238, 19.86], [6.533, 6.867, 18.641], [1.344, 5.376, 18.163], [3.65, 0.547, 15.84], [6.258, 3.98, 15.583], [9.164, 4.929, 16.005], [8.352, 0.182, 18.013], [8.881, 8.699, 14.407], [7.423, 5.771, 15.542], [9.315, 1.135, 14.384], [1.891, 4.334, 16.541], [4.151, 9.051, 15.717], [3.077, 3.001, 16.097], [1.12, 6.718, 15.0], [0.72, 8.896, 12.552], [10.162, 0.297, 19.981], [3.246, 1.932, 14.257]]}, "structure_after_r2SCAN": {"cell_angstrom": [10.5, 10.5, 29.0], "elements": "O O Si O O O O O O Si Si Si Si O O Si O Si O O O Si Si O O Si O O Si O O O O Si O Si Si O O Si O O O O O O O O Si O O O Si O O O O Si Si Si Si O Si Si O O O O O Si O O Hf O O Hf O Hf Hf O O O Hf Hf O O Hf O Hf O Hf O O O Hf O Hf O O O O O Hf O O O O O O O O O O O O O O O O Hf O O Hf Hf O O O Hf O O Hf Hf O O O Hf O O Hf Hf O Hf Hf Hf O Ga O O Ga O O In Ga O O O O Ga In O In O O In", "tags": "11001001010010001110111011101010100111100110100101100101011000010011101021212121212121112222221211111221222211121111211111121122221122221221212211111111111111111111", "positions_angstrom": [[3.097, 2.821, 12.419], [4.357, 8.485, 9.99], [0.344, 5.976, 6.285], [9.718, 9.804, 5.473], [3.343, 3.876, 10.026], [4.152, 6.838, 7.972], [7.251, 0.693, 5.358], [9.19, 4.832, 11.358], [0.529, 8.757, 7.592], [8.638, 0.275, 10.333], [0.458, 9.596, 8.964], [3.5, 6.407, 6.544], [6.062, 6.085, 11.564], [6.832, 5.11, 6.835], [0.654, 3.058, 8.016], [5.507, 4.121, 6.703], [7.114, 0.02, 9.786], [0.957, 7.87, 11.133], [8.105, 5.737, 9.202], [6.113, 8.684, 7.977], [1.334, 2.243, 10.478], [4.935, 3.935, 9.8], [8.767, 6.186, 10.61], [4.323, 5.068, 6.088], [1.355, 7.678, 17.828], [2.062, 9.416, 13.289], [6.265, 4.88, 12.643], [5.189, 3.599, 8.211], [0.293, 2.041, 9.288], [5.562, 2.706, 5.831], [7.484, 6.86, 11.368], [8.28, 10.356, 7.561], [9.282, 1.746, 9.892], [6.818, 10.139, 8.244], [4.544, 0.043, 5.441], [2.302, 3.35, 11.16], [6.168, 3.245, 12.476], [4.949, 7.117, 12.134], [9.534, 9.546, 9.742], [5.759, 1.071, 5.994], [3.595, 9.379, 7.592], [2.388, 7.109, 11.389], [5.64, 2.96, 10.952], [9.48, 6.137, 7.214], [5.348, 2.842, 13.879], [8.721, 3.647, 7.565], [3.735, 7.748, 5.582], [1.479, 8.92, 9.994], [0.486, 8.895, 5.958], [1.314, 4.558, 11.563], [10.14, 7.091, 10.61], [1.92, 6.02, 6.762], [4.563, 8.34, 8.396], [10.101, 3.284, 13.14], [1.916, 9.595, 5.513], [5.505, 5.422, 10.187], [0.292, 7.362, 5.388], [3.783, 7.984, 11.413], [8.832, 2.506, 13.768], [8.717, 0.44, 6.089], [3.476, 9.358, 5.963], [0.119, 4.393, 5.806], [10.071, 3.192, 6.8], [10.442, 4.687, 12.397], [9.642, 1.796, 6.088], [0.574, 0.648, 8.588], [3.42, 9.266, 12.366], [1.75, 0.415, 13.653], [7.608, 2.544, 12.683], [8.234, 5.179, 7.702], [8.604, 0.062, 11.903], [5.866, 0.78, 7.591], [6.655, 5.535, 21.917], [6.847, 5.265, 19.718], [4.906, 6.648, 21.626], [7.883, 7.665, 15.608], [6.654, 4.162, 23.389], [5.036, 3.985, 19.177], [1.408, 2.871, 23.017], [9.879, 6.717, 16.081], [3.157, 4.162, 23.388], [4.204, 8.266, 17.496], [8.406, 8.121, 23.013], [1.53, 3.736, 19.382], [1.409, 9.376, 21.43], [4.915, 0.427, 17.945], [8.524, 3.823, 19.345], [8.501, 2.382, 17.853], [3.155, 5.535, 21.915], [3.156, 9.412, 23.389], [10.156, 0.288, 21.913], [10.156, 4.164, 23.39], [3.156, 1.721, 23.444], [6.656, 6.971, 23.442], [1.4, 9.149, 19.299], [1.408, 4.126, 21.433], [10.156, 6.533, 18.16], [10.126, 5.27, 19.824], [1.207, 2.526, 17.636], [8.838, 4.928, 17.68], [2.77, 5.875, 16.033], [8.404, 4.126, 21.434], [8.406, 2.871, 23.017], [9.993, 8.06, 19.46], [10.156, 1.723, 23.441], [3.155, 6.971, 23.44], [4.906, 1.4, 21.627], [10.156, 6.974, 23.441], [6.637, 2.733, 19.641], [2.347, 8.374, 14.552], [1.374, 0.005, 17.712], [8.404, 9.376, 21.429], [6.152, 8.437, 15.333], [5.762, 3.057, 17.293], [8.06, 7.517, 17.741], [3.035, 0.049, 19.724], [8.406, 6.65, 21.626], [3.212, 5.202, 19.733], [5.057, 5.668, 17.899], [6.752, 1.348, 18.182], [0.399, 4.423, 15.384], [6.689, 0.055, 19.793], [3.027, 1.265, 17.435], [6.656, 0.285, 21.917], [0.05, 6.052, 13.242], [6.365, 8.107, 19.462], [10.155, 9.414, 23.383], [1.407, 8.121, 23.013], [4.906, 9.373, 21.432], [1.408, 1.403, 21.626], [8.234, 9.109, 19.314], [10.154, 1.242, 18.18], [4.907, 4.124, 21.431], [6.657, 1.721, 23.443], [6.657, 9.412, 23.388], [4.906, 8.119, 23.016], [10.246, 2.678, 19.662], [8.406, 1.402, 21.626], [3.156, 0.285, 21.917], [3.099, 6.588, 18.068], [1.406, 6.651, 21.625], [4.685, 9.328, 19.275], [10.155, 5.536, 21.917], [4.907, 2.87, 23.015], [8.25, 3.33, 15.083], [9.359, 10.055, 13.403], [3.387, 2.791, 18.912], [3.114, 7.974, 19.662], [6.558, 6.594, 18.46], [1.365, 5.126, 17.966], [3.699, 0.398, 15.653], [6.219, 3.934, 15.48], [9.152, 4.822, 15.832], [8.365, -0.1, 17.791], [9.013, 8.644, 14.385], [7.39, 5.713, 15.435], [9.274, 1.082, 14.359], [1.872, 4.139, 16.347], [4.213, 8.912, 15.546], [3.083, 2.831, 15.962], [1.127, 6.597, 14.885], [0.717, 8.81, 12.496], [10.162, 0.023, 19.769], [3.268, 1.808, 14.12]]}, "run_times": ["melt and quench of 2 cells with the learned potential PET-MAD, 64 runs (164 atoms): 2,065 to 4,685 s each on 4 vCPUs (AMD EPYC, Intel Xeon).", "r²SCAN relaxation, 128 runs (164 atoms): 97 to 764 s each on 16 vCPUs (AMD EPYC, Intel Xeon).", "HSE06 single point, 4 runs (164 atoms): 404 to 773 s each on 16 vCPUs (AMD EPYC, Intel Xeon)."]}